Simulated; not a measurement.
{"formula": "C8H6Cd2I4N4", "space_group": "P2_1/c", "property": "orbital make-up of the electronic states", "method": {"name": "r²SCAN+rVV10, with Löwdin's projections of the states", "program": "our DFT code", "known_error": "In our tests on 61 crystals, our DFT code and VASP agreed within 0.05 eV on a centre and 1 point on a share nine times in ten, but another choice of orbitals often changes a share by 10 to 60% of itself, and typically moves a centre by 0.1 eV, or by 0.3 for an early metal's d and 0.7 for a metal's p."}, "notes": ["Our DFT code projects the states on free atoms' orbitals, made orthogonal by Löwdin's method, and our own script averages over energy, so counts and shares are approximate.", "A shell's centre is the mean energy of the middle 80% of its filled states, over all its element's atoms, and its marks are the means around their 10% and 90% points. Its count includes its share of the bonds, so a formally empty shell has one too.", "What a shell has below the lowest energy that is counted, as in the 2s bands of N, O and F, is left out, so its count can be short.", "In our tests against measurement (in arXiv:1505.05245 and arXiv:2007.11150), r²SCAN put the d states of Zn and Cd 1.6 to 3.2 eV too high.", "Energies are from the valence-band top, and states are counted down to −12 eV, or −17 for Cd 4d. A shell may have gaps between its marks, so its centre is a mean and needn't be a level. Weight in a distant band can pull a mark far out, and the centre too.", "The shares of the highest filled and the lowest empty state are means over any states that are degenerate with them. Those within 0.3 eV can differ, since a flatter band nearby can outweigh that state.", "The rest of the states lies in shells that aren't named, such as most elements' outer s, or in no orbital, as between the atoms. Most metals' empty p shells aren't projected on, so their neighbours' counts and shares take in part of that weight.", "These states are calculated without spin–orbit coupling, which would split I 5p.", "The remaining notes are on the crystal's structure and ground state.", "The gap in r²SCAN+rVV10 is typically 20 to 30% too narrow, by our tests.", "With spin–orbit coupling a gap in r²SCAN+rVV10 is usually too narrow, so it needn't be nearer the real one than the gap without."], "caution": "The crystal's structure or ground state is in some doubt; see the notes after the results.", "structure": {"cell": {"a": 7.889, "b": 14.292, "c": 7.687, "beta": 115.89}, "sites": [["Cd", "4e", 0.0275, 0.263, 0.4162], ["C", "4e", 0.3228, 0.5926, 0.8556], ["C", "4e", 0.3673, 0.6466, 0.2019], ["C", "4e", 0.4513, 0.5409, 0.014], ["C", "4e", 0.4786, 0.5727, 0.1943], ["N", "4e", 0.22, 0.662, 0.8726], ["N", "4e", 0.237, 0.687, 0.0459], ["H", "4e", 0.2978, 0.5779, 0.7082], ["H", "4e", 0.3796, 0.6726, 0.3392], ["H", "4e", 0.4206, 0.0421, 0.1716], ["I", "4e", 0.0012, 0.0965, 0.1764], ["I", "4e", 0.2872, 0.158, 0.7736]], "relaxed_in": "r²SCAN+rVV10", "starting_structure": "a measured one from the Crystallography Open Database"}, "values": {"filled_shells": {"Cd 4d": {"electrons_per_atom": 10.0, "centre_eV": -7.44, "lower_mark_eV": -7.7, "upper_mark_eV": -7.1}, "C 2p": {"electrons_per_atom": 2.5, "centre_eV": -5.74, "lower_mark_eV": -9.5, "upper_mark_eV": -2.4}, "N 2p": {"electrons_per_atom": 3.1, "centre_eV": -4.68, "lower_mark_eV": -8.6, "upper_mark_eV": -1.7}, "H 1s": {"electrons_per_atom": 0.6, "centre_eV": -6.59, "lower_mark_eV": -9.2, "upper_mark_eV": -3.6}, "I 5p": {"electrons_per_atom": 5.6, "centre_eV": -1.06, "lower_mark_eV": -2.7, "upper_mark_eV": -0.2}}, "shares_within_0.3_eV_of_the_valence_band_top_percent": {"I 5p": 92, "N 2p": 2, "Cd 4d": 2, "C 2p": 2, "the rest": 2}, "shares_within_0.3_eV_of_the_conduction_band_bottom_percent": {"C 2p": 56, "N 2p": 39, "I 5p": 2, "the rest": 3}, "shares_of_the_highest_filled_state_percent": {"I 5p": 92, "N 2p": 2, "Cd 4d": 2, "C 2p": 2, "the rest": 2}, "shares_of_the_lowest_empty_state_percent": {"C 2p": 57, "N 2p": 38, "I 5p": 1, "the rest": 4}}, "ground_state": {"method": "r²SCAN+rVV10", "program": "our DFT code", "energy_above_hull_meV_per_atom": 257, "magnetic_order": "none"}, "notes_on_the_results": {"notes": ["The remaining notes are on the crystal's structure and ground state.", "The ground state's band edges weren't searched for again with spin–orbit coupling, so its gap with that may be too wide."]}, "run_times": {"this_property": ["Our DFT code, r²SCAN+rVV10 single point with density of states (48 atoms, 48 k-points, 256-point k-mesh for the density of states): 2.7 min on 16 vCPUs (AMD EPYC)."]}}